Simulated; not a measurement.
{"formula": "Sc4AgAl3", "space_group": "Pmmm", "property": "surface energy and work function", "of": {"face": "(0 0 1)", "terminations": ["ScAl, with ScAl at 2.39 Å and ScAl at 4.78 Å beneath it as cut", "ScAg, with ScAl at 2.40 Å beneath it as cut"]}, "method": {"name": "r²SCAN on a slab", "program": "dft", "known_error": "In our r²SCAN tests, work functions were 0.2 eV too low on average and up to 0.7 (37 faces of 16 crystals), and five elements' mean surface energies within 21% of measurement; compounds' are untested."}, "notes": ["The surface stress is rough: in our test on one face of a metal, it went from 0.8 to 1.9 N/m with the mesh and the thickness.", "The cut breaks 12.3 Ag–Al (3.39 Å), 12.3 Sc–Ag (2.95 Å), 12.3 Sc–Al (2.95 Å) and 12.3 Sc–Sc (3.39 Å) bonds per nm², for the two new faces together.", "The slab's two sides differ, so its energy and stress are their means, and any pair of numbers is in the order of the terminations.", "The slab is bare and stoichiometric. A learned potential (PET-OMat) chose its cut and starting positions, from which r²SCAN relaxed it, with its middle held. A reconstruction may have been missed, and no other thickness was tried."], "values": {"mean_surface_energy_J_per_m2": 1.21, "work_function_eV": [3.76, 3.75], "mean_tensile_surface_stress_averaged_over_directions_N_per_m": 1.3, "outer_atoms_move_out_from_slab_middle_A": [{"Al": -0.05, "Sc": {"least": 0.0, "greatest": 0.21}}, {"Sc": -0.01, "Ag": -0.22}]}, "structure": {"cell": {"a": 3.405, "b": 4.783, "c": 9.588}, "sites": [["Sc", "1a", 0, 0, 0], ["Sc", "1c", 0, 0, 0.5], ["Sc", "2r", 0, 0.5, 0.2508], ["Ag", "1f", 0.5, 0.5, 0], ["Al", "1h", 0.5, 0.5, 0.5], ["Al", "2s", 0.5, 0, 0.2508]], "relaxed_in": "r²SCAN", "starting_structure": "a calculated one from the Alexandria database", "slab": {"atoms": 32, "thickness_A": 19.2, "surface_cell": {"a": 5.87, "b": 5.87, "gamma": 70.9}}}, "ground_state": {"method": "r²SCAN", "program": "dft", "energy_above_hull_meV_per_atom": 10, "magnetic_order": "none"}, "notes_on_the_results": {"notes": ["Relaxing doubles the face's cell."]}, "run_times": {"this_property": ["The learned potential PET-OMat, first guess at the structure, which DFT may not use (8 atoms): 11 s on 4 vCPUs (Intel Xeon).", "The learned potential PET-OMat, screening and relaxations of candidate slabs, 3 runs (at most 112 atoms): from 19 s (1 face) to 3.1 min (12 faces) on 16 vCPUs (AMD EPYC), summing to 4.2 min.", "r²SCAN relaxation in a fixed cell, 4 runs (cell with vacuum): from 24 s to 80 s (both of those: 24 atoms, 44 k-points, 5 steps) on 16 vCPUs, summing to 3.6 min.", "r²SCAN single point, 7 runs: from 14 s (8 atoms, 1,536 k-points) to 77 s (32 atoms, 100 k-points, cell with vacuum) on 16 vCPUs, summing to 4.0 min.", "Together these used 3.2 vCPU-hours.", "These runs were for 4 cuts of its faces together."]}}